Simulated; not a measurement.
{"material": "amorphous Ge₄₄Si₂₂Se₃₄", "nominal_atomic_percent": {"Ge": 44.0, "Se": 34.0, "Si": 22.0}, "how_its_cells_were_made": "A learned potential (a NEP) cooled 6 melts of about 100 atoms (starting temperature 1200 K) at 0.7 K/ps, under 0.3 GPa, and another, PET-MAD, annealed them. VASP, in r²SCAN+rVV10 without spin, then relaxed each glass's atoms and volume at 0 K. The melts were cooled under a load, which was chosen to bring six trial glasses near their measured densities. So fast a quench leaves more disorder than a real glass has, and the composition may really crystallise or unmix.", "cell": "Number 3 of 6. One cell's values scatter about the glass's.", "atoms_in_the_cell": {"Ge": 44, "Se": 34, "Si": 22}, "structure": {"method": "A learned potential's quench, last relaxed in r²SCAN+rVV10 by our DFT code.", "cubic_cell_side_angstrom": 13.497, "positions_angstrom": {"Ge": [[2.12, 1.33, 0.69], [0.1, 5.4, 2.51], [5.63, 13.17, 0.37], [0.06, 10.14, 5.65], [5.88, 5.33, 1.4], [5.54, 9.2, 8.33], [10.16, 7.29, 0.97], [0.2, 4.37, 11.87], [2.95, 6.24, 7.51], [12.69, 7.22, 1.17], [1.82, 0.05, 4.13], [12.04, 3.31, 7.33], [9.35, 3.79, 5.96], [2.4, 9.17, 5.9], [0.11, 7.93, 10.66], [3.51, 2.89, 12.89], [2.6, 3.86, 8.37], [9.23, 1.44, 12.95], [0.81, 1.41, 10.18], [10.0, 5.04, 2.02], [9.0, 1.53, 2.08], [10.14, 1.84, 4.36], [0.51, 6.63, 12.7], [0.74, 2.25, 7.84], [6.58, 11.4, 12.45], [12.42, 4.58, 9.56], [13.35, 2.37, 13.45], [12.15, 3.63, 1.74], [1.93, 9.45, 9.94], [10.89, 0.06, 5.98], [2.38, 4.69, 3.24], [7.1, 0.0, 2.31], [0.53, 9.13, 1.76], [3.76, 12.2, 3.45], [1.37, 0.29, 6.49], [7.84, 3.76, 1.7], [2.2, 3.35, 10.84], [6.56, 7.01, 8.96], [12.65, 5.06, 4.91], [3.45, 4.8, 0.95], [6.43, 7.29, 13.25], [2.23, 2.19, 2.97], [12.96, 12.32, 6.59], [8.4, 5.55, 7.77]], "Se": [[5.45, 1.2, 10.32], [7.88, 8.08, 11.3], [8.11, 8.44, 5.37], [7.64, 11.37, 3.27], [10.21, 5.57, 4.4], [6.35, 0.23, 6.05], [12.46, 2.53, 3.95], [11.41, 9.0, 11.01], [10.58, 1.35, 7.97], [11.72, 12.61, 12.28], [5.32, 6.1, 6.75], [4.15, 2.59, 7.05], [0.2, 6.49, 8.71], [7.12, 3.64, 4.96], [10.34, 5.6, 12.61], [10.75, 10.23, 3.16], [12.67, 11.88, 8.92], [2.84, 12.21, 7.59], [5.65, 6.48, 3.48], [6.38, 9.22, 1.23], [10.4, 6.12, 9.1], [10.51, 2.43, 11.15], [13.31, 12.81, 2.97], [2.02, 6.86, 5.32], [8.83, 11.04, 13.22], [4.77, 6.0, 10.32], [7.45, 3.16, 12.69], [7.29, 3.61, 8.78], [9.41, 11.6, 6.59], [11.78, 8.67, 6.43], [2.0, 13.0, 11.06], [4.65, 2.41, 3.29], [0.62, 10.46, 13.24], [8.78, 12.6, 9.73]], "Si": [[10.01, 7.2, 11.11], [5.99, 3.89, 6.94], [2.79, 6.85, 13.38], [9.46, 12.75, 11.92], [3.19, 8.6, 8.11], [7.33, 11.79, 5.48], [12.37, 1.21, 11.64], [2.91, 10.52, 0.03], [6.63, 12.75, 10.48], [2.86, 8.62, 1.43], [5.42, 0.39, 3.9], [3.77, 9.82, 11.43], [1.4, 11.66, 9.32], [4.78, 8.46, 2.74], [3.38, 12.61, 1.03], [5.56, 1.71, 12.55], [4.45, 7.6, 11.92], [4.34, 9.97, 4.53], [6.28, 9.83, 6.08], [5.52, 10.75, 10.2], [10.09, 9.71, 5.3], [13.04, 10.56, 3.39]]}}, "density": {"method": "The volume that VASP's r²SCAN+rVV10 gave after the learned potential's quench.", "known_error": "It was about 4% under the measured density in 32 chalcogenide glasses and films.", "g_per_cm3": 4.39}, "thermal_conductivity": {"method": "Calculated by the harmonic theory of Allen and Feldman, in r²SCAN+rVV10 without spin, by our plane-wave PAW DFT code. That relaxed the cell's atoms again at its volume, to 0.003 eV/Å, and found its force constants by perturbation theory, at 300 eV and Γ. They were interpolated to 4×4×4 wavevectors. The long-ranged forces of the Born charges are left out in this cell, and the levels there are smeared by 0.05 eV. A mode's diffusivity sums its couplings to the others by the heat flux, and we gave that sum's delta function a Gaussian's standard deviation of 0.56 meV, which is four spacings of the lower half of the modes. The modes have Bose–Einstein statistics, and the structure is frozen at every temperature. Anharmonicity, the long free paths of sound waves, any electrons' heat and a film's interfaces are left out.", "known_error": "It usually reads low, and it failed its check on changes. For about 35 chalcogenide glasses and films at room temperature, it gave a median of about 0.75 of the measured value, and 0.6 to 1.15 for eight in ten. Most bulk selenides read about 0.7, as did Ge₂Sb₂Te₅, the best-measured film, while one laboratory's films and two Te-rich glasses mostly read high. It followed the changes among bulk Ge–Ga–Se glasses, but among like tellurides it did worse than assuming none. Other temperatures are unchecked, and many such glasses soften or crystallise below 600 K.", "at_300_k_w_per_m_k": 0.247, "along_x_y_and_z_at_300_k_w_per_m_k": [0.272, 0.232, 0.238], "by_temperature_w_per_m_k": {"100 K": 0.209, "150 K": 0.23, "200 K": 0.239, "250 K": 0.244, "300 K": 0.247, "400 K": 0.25, "500 K": 0.252, "600 K": 0.253}, "notes_on_the_results": {"cautions": ["Its response to a field was very uneven, or off by over 10% by the program's estimate, so it was run again without the field."]}}, "run_times": ["r²SCAN+rVV10 relaxation, perturbation theory with a field and Allen–Feldman sums in our DFT code (100 atoms): 754 s on 16 vCPUs (AMD EPYC).", "r²SCAN+rVV10 relaxation, perturbation theory and Allen–Feldman sums in our DFT code (100 atoms): 760 s on 16 vCPUs (AMD EPYC)."]}